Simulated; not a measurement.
{"formula": "Co2NiSi2", "space_group": "P4/mbm", "property": "relaxed structure and formation energy", "method": {"name": "r²SCAN", "program": "dft", "known_error": "On magnetic metals in our tests, it missed measured formation enthalpies by 0.08 eV per atom and volumes by 2% on average. Its competing phases and elements may have used any of our builds. Put on one zero, their energies agreed within 0.13 meV per atom in nine of ten, but about one magnetic run in fifty ended in another state."}, "notes": ["A learned potential took the relaxation's first steps, and DFT finished it. No distortion of lower symmetry was looked for, except any that an order of spins or orbitals brings, so the crystal may be unstable against one.", "The hull is built from a list of measured and predicted phases of these elements, in the same method. Most of those were relaxed by a learned potential and then loosely by DFT, which in a few left the potential's cell as it was.", "In our tests the cohesive energies of 22 transition metals missed by 0.4 eV per atom on average, and a compound carries its elements' errors in proportion.", "The states at the Fermi level are averaged over about 0.1 eV.", "The formation energy is relative to ferromagnetic fcc Co (lower in r²SCAN than its usual form), ferromagnetic fcc Ni and diamond Si.", "Our list of phases has no other structure of this formula, so none was compared.", "r²SCAN puts the magnetic metals Cr, Fe and Co too low in energy beside many of their compounds, so one that has been made can seem unstable, most of all where that element is among its competing phases. In our tests, the formation energies of CoSb, Co₂P, Zr₂Co, HfCo₂, FeGe, FeSi and Cr₃Si lay about 0.1 to 0.2 eV per atom above measured ones, but those of Pt's alloys with Cr or Fe (CrPt₃, FePt, FePt₃ and Fe₃Pt) lay about as far below."], "caution": "Some of these results are doubtful; see the notes after them.", "structure": {"cell": {"a": 6.46, "c": 2.583}, "sites": [["Co", "4g", 0.1445, 0.6445, 0], ["Ni", "2b", 0, 0, 0.5], ["Si", "4h", 0.3479, 0.8479, 0.5]], "relaxed_in": "r²SCAN", "before_relaxation": {"source": "a calculated one from the Alexandria database", "space_group": "P4/mbm", "cell": {"a": 6.53, "c": 2.609}, "sites": [["Co", "4g", 0.1438, 0.6438, 0], ["Ni", "2b", 0, 0, 0.5], ["Si", "4h", 0.3469, 0.8469, 0.5]]}}, "values": {"formation_energy_eV_per_atom": -0.338, "energy_above_hull_meV_per_atom": 108, "cohesive_energy_eV_per_atom": 5.03, "band_gap_eV": 0.0, "states_at_fermi_level_per_eV_per_atom": 0.54, "unenhanced_sommerfeld_coefficient_mJ_per_K2_per_mol_of_atoms": 1.26, "density_g_per_cm3": 7.17, "volume_Å3_per_atom": 10.78, "magnetic_order": "antiferromagnetic", "kind_of_order_is_decided_in_this_method": false, "net_moment_μB_per_formula_unit": 0.0, "dimensions_of_bonding": 3, "is_polar": false, "nearest_neighbours_Å": {"Co–Si": 2.26, "Ni–Si": 2.45}, "neighbours": {"Co": "6 Si (2 at 2.26 and 4 at 2.31 Å), 3 Co (2 at 2.58 and 1 at 2.64 Å) and 4 Ni at 2.80 Å", "Ni": "4 Si at 2.45 Å, 2 Ni at 2.58 Å and 8 Co at 2.80 Å", "Si": "6 Co (2 at 2.26 and 4 at 2.31 Å), 2 Ni at 2.45 Å and 2 Si at 2.58 Å"}, "lowest_mixture_of_other_formulas": [{"formula": "CoSi", "space_group": "P2_13", "share_of_atoms": 0.5, "formation_energy_eV_per_atom": -0.479, "structure_is_from": "the Materials Project"}, {"formula": "Ni2Si", "space_group": "Pnma", "share_of_atoms": 0.3, "formation_energy_eV_per_atom": -0.529, "structure_is_from": "the Materials Project"}, {"formula": "Co3Si", "space_group": "Fm-3m", "share_of_atoms": 0.2, "formation_energy_eV_per_atom": -0.24, "structure_is_by_analogy": true}], "energy_above_that_mixture_meV_per_atom": 108}, "notes_on_the_results": {"notes": ["The magnetic order is undecided, since the lowest states are too close to rank with confidence. DFT often gives a metal weak moments that the real one lacks, so this one's may not be real."]}, "run_times": {"relaxation_and_ground_state": ["The learned potential PET-OMat, first guess at the structure, which DFT may not use (10 atoms): 7 s on 4 vCPUs (Intel Xeon).", "r²SCAN single point, 11 runs: from 11 s (10 atoms, 288 k-points, light settings) to 49 s (10 atoms, 288 k-points, spin-polarised, light settings) on 4 vCPUs (Intel Xeon), summing to 5.0 min.", "r²SCAN single point, 7 runs (spin-polarised): from 14 s (20 atoms, 160 k-points, light settings) to 48 s (20 atoms, 396 k-points) on 16 vCPUs (Intel Xeon), summing to 2.9 min.", "r²SCAN relaxation, 4 runs (spin-polarised): from 20 s (10 atoms, 350 k-points, 6 steps) to 69 s (20 atoms, 396 k-points, 5 steps) on 16 vCPUs (Intel Xeon), summing to 2.9 min.", "r²SCAN single point with band energies (20 atoms, 396 k-points, bands at 153 k-points, spin-polarised): 25 s on 16 vCPUs (AMD EPYC).", "Together these used 2.0 vCPU-hours."]}}